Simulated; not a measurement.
{"material": "amorphous Si₁O₀.₈N₀.₈ on Ge", "family": "amorphous insulators on silicon, germanium and other cubic channels", "design": {"channel": "Ge", "host": "Si", "guest": null, "share": 0.5, "nitrogen": 0.5}, "what": "one periodic stack of amorphous Si₁O₀.₈N₀.₈ and Ge(001), with two interfaces", "formula": "Ge88N54O55Si60", "method": "A stack is periodic, with two abrupt interfaces on Ge(001), and has no native oxide, interlayer, hydrogen or fixed charge. The insulator has just enough extra anions to take the electrons of the faces' cut bonds. The insulator was melted and quenched between the faces by the learned potential PET-MAD, with every mass set to 25 u, under restraints that keep the channel whole, its back bonds free of anions, the anions apart and the film unpolarised. Then r²SCAN relaxed it for up to about eight steps at one k-point, with the channel's inner planes held, and lined up the two sides by the potentials at their atoms. The insulator's edges are medians over 5 cells of the glass alone, which PET-MAD quenched and r²SCAN relaxed. They are from PBE0 with 1/ε∞ of exact exchange, in one snapshot of PET-MAD's zero-point and 300 K vibrations. The channel's edges are HSE06's at r²SCAN's lattice, with the valence edge raised as spin–orbit coupling raises r²SCAN's. The code is our DFT code, but for the channel's lattice and spin–orbit shift and the glass's ε∞, which are VASP's.", "check_against_measurements": {"summary": "This method failed its check, against internal photoemission from one group on 12 channels and photoemission from seven groups on silicon. Between channels, a change in the insulator's conduction edge over the channel's valence edge was 0.68 eV off (root mean square), where 0.5 was allowed and predicting no change gives 0.70. A change of insulator was 0.69 eV off for electrons, against 0.64, and 0.87 for holes, against 0.92. Without silica, both were about twice as far off as predicting no change. Against internal photoemission, the conduction edges of insulators other than silica lay 0.5 eV too low on silicon, on average, and 0.5 eV too high on germanium. Barriers for holes were 0.7 eV too high on average, and Al₂O₃'s and HfO₂'s on silicon 0.9 to 2.3 eV too high. Nine of the alloy channels weren't compared, SiGe among them. The channel's gap, which the barrier for electrons subtracts, is unchecked, as are the density, the permittivity and the bonds.", "properties": {}}, "caveats": ["The potential feels no long-range field, and it sets where the ions near the interface end up, and so the interface's dipole. Melting eight pairs again in r²SCAN moved their mean barriers by up to 0.7 eV, and the standard errors leave that out.", "A stack has a gap if r²SCAN gives it over 0.3 eV at its one k-point. The others are averaged in, and the mean is unsound if they are the majority.", "By our own rule, a cell is partly crystallised if its cations' strongest Bragg peak is over half a perfect crystal's. Glassy ones have 0.15 to 0.4 of it, and some lie between.", "The hybrid's gaps of these glasses can miss those of real films by about 2 eV either way. Silica's is 9.9 eV against a measured 8.9 (Afanas'ev and Stesmans, 2000)."], "this_stack": {"electron_barrier_ev": null, "hole_barrier_ev": null, "r2scan_gap_at_one_k_point_ev": 0.139}, "mean_of_all_stacks": {"electron_barrier_ev": null, "hole_barrier_ev": null, "percent_with_a_gap": 20.0}, "partly_crystallised": false, "strongest_bragg_peak_of_the_cations": 0.207, "mean_atom_of_the_channel_faces": {"bonds_to_insulator_anions": 1.75, "bonds_to_insulator_cations": 0.25, "bonds_along_the_face": 0.125, "share_with_under_four_bonds": 0.125}, "largest_force_left_ev_angstrom": 0.064, "quench_ps": 13.8, "structure_from_learned_potential": {"lattice_angstrom": [[11.361, 0.0, 0.0], [0.0, 11.361, 0.0], [0.0, 0.0, 34.596]], "sites_fractional": [["Ge", 0.0247, 0.9997, 0.4145], ["Ge", 0.2889, 0.3056, 0.4051], ["Ge", 0.0143, 0.5284, 0.4194], ["Ge", 0.1917, 0.7362, 0.4215], ["Ge", 0.4857, 0.0113, 0.406], ["Ge", 0.7318, 0.2252, 0.4121], ["Ge", 0.5357, 0.5823, 0.4149], ["Ge", 0.719, 0.7135, 0.4075], ["Ge", 0.1358, 0.4107, 0.3695], ["Ge", 0.3619, 0.138, 0.3663], ["Ge", 0.1171, 0.8644, 0.3699], ["Ge", 0.3633, 0.6418, 0.3749], ["Ge", 0.6036, 0.3854, 0.38], ["Ge", 0.8947, 0.132, 0.371], ["Ge", 0.6247, 0.8762, 0.3702], ["Ge", 0.8663, 0.6061, 0.3702], ["Ge", 0.0102, 0.2665, 0.3303], ["Ge", 0.2446, 0.9961, 0.3292], ["Ge", 0.9901, 0.7405, 0.3295], ["Ge", 0.2618, 0.5165, 0.327], ["Ge", 0.5024, 0.2549, 0.3297], ["Ge", 0.758, 0.0046, 0.3305], ["Ge", 0.4956, 0.7549, 0.3295], ["Ge", 0.7403, 0.4847, 0.3299], ["Ge", 0.125, 0.125, 0.2873], ["Ge", 0.375, 0.375, 0.2873], ["Ge", 0.125, 0.625, 0.2873], ["Ge", 0.375, 0.875, 0.2873], ["Ge", 0.625, 0.125, 0.2873], ["Ge", 0.875, 0.375, 0.2873], ["Ge", 0.625, 0.625, 0.2873], ["Ge", 0.875, 0.875, 0.2873], ["Ge", 0.0, 0.0, 0.2463], ["Ge", 0.25, 0.25, 0.2463], ["Ge", 0.0, 0.5, 0.2463], ["Ge", 0.25, 0.75, 0.2463], ["Ge", 0.5, 0.0, 0.2463], ["Ge", 0.75, 0.25, 0.2463], ["Ge", 0.5, 0.5, 0.2463], ["Ge", 0.75, 0.75, 0.2463], ["Ge", 0.125, 0.375, 0.2052], ["Ge", 0.375, 0.125, 0.2052], ["Ge", 0.125, 0.875, 0.2052], ["Ge", 0.375, 0.625, 0.2052], ["Ge", 0.625, 0.375, 0.2052], ["Ge", 0.875, 0.125, 0.2052], ["Ge", 0.625, 0.875, 0.2052], ["Ge", 0.875, 0.625, 0.2052], ["Ge", 0.0, 0.25, 0.1642], ["Ge", 0.25, 0.0, 0.1642], ["Ge", 0.0, 0.75, 0.1642], ["Ge", 0.25, 0.5, 0.1642], ["Ge", 0.5, 0.25, 0.1642], ["Ge", 0.75, 0.0, 0.1642], ["Ge", 0.5, 0.75, 0.1642], ["Ge", 0.75, 0.5, 0.1642], ["Ge", 0.125, 0.125, 0.1231], ["Ge", 0.375, 0.375, 0.1231], ["Ge", 0.125, 0.625, 0.1231], ["Ge", 0.375, 0.875, 0.1231], ["Ge", 0.625, 0.125, 0.1231], ["Ge", 0.875, 0.375, 0.1231], ["Ge", 0.625, 0.625, 0.1231], ["Ge", 0.875, 0.875, 0.1231], ["Ge", 0.0043, 0.9947, 0.0772], ["Ge", 0.2505, 0.2464, 0.086], ["Ge", 0.0012, 0.4973, 0.081], ["Ge", 0.251, 0.7504, 0.0791], ["Ge", 0.51, 0.9873, 0.0819], ["Ge", 0.7646, 0.2388, 0.0815], ["Ge", 0.5013, 0.4996, 0.0817], ["Ge", 0.757, 0.745, 0.0821], ["Ge", 0.1156, 0.3465, 0.0438], ["Ge", 0.3728, 0.1157, 0.0497], ["Ge", 0.1399, 0.8753, 0.0329], ["Ge", 0.363, 0.6116, 0.0375], ["Ge", 0.6506, 0.3822, 0.0472], ["Ge", 0.8693, 0.1072, 0.032], ["Ge", 0.6343, 0.8601, 0.0374], ["Ge", 0.884, 0.6294, 0.0394], ["Ge", 0.0353, 0.2014, 0.9958], ["Ge", 0.276, 0.0173, 0.9961], ["Ge", 0.9862, 0.7688, 0.994], ["Ge", 0.2129, 0.4797, 0.0015], ["Ge", 0.5017, 0.256, 0.0213], ["Ge", 0.7557, 0.9653, 0.9866], ["Ge", 0.5354, 0.695, 0.0043], ["Ge", 0.7653, 0.4991, 0.9992], ["O", 0.7055, 0.6473, 0.5978], ["N", 0.8922, 0.8877, 0.9685], ["Si", 0.0843, 0.5871, 0.9268], ["Si", 0.2883, 0.9406, 0.4734], ["N", 0.7996, 0.7562, 0.4513], ["O", 0.688, 0.9549, 0.4818], ["N", 0.8488, 0.4173, 0.9662], ["O", 0.0939, 0.7933, 0.5495], ["N", 0.9934, 0.5032, 0.813], ["N", 0.3058, 0.3427, 0.781], ["Si", 0.3486, 0.6473, 0.9136], ["O", 0.3066, 0.6571, 0.6101], ["Si", 0.2282, 0.724, 0.6427], ["Si", 0.6586, 0.2288, 0.6831], ["Si", 0.8224, 0.8302, 0.7078], ["N", 0.2485, 0.5481, 0.7274], ["Si", 0.149, 0.1626, 0.464], ["Si", 0.4173, 0.4374, 0.4733], ["N", 0.2588, 0.988, 0.5215], ["O", 0.5603, 0.1381, 0.5067], ["N", 0.1614, 0.0157, 0.4498], ["O", 0.5159, 0.9213, 0.6882], ["O", 0.9315, 0.2139, 0.5771], ["Si", 0.8854, 0.609, 0.8153], ["O", 0.1843, 0.1736, 0.735], ["N", 0.4089, 0.2163, 0.5558], ["N", 0.1286, 0.6256, 0.6627], ["N", 0.0062, 0.4796, 0.8998], ["Si", 0.7051, 0.6178, 0.7457], ["O", 0.4386, 0.5622, 0.9365], ["Si", 0.8487, 0.0252, 0.764], ["Si", 0.551, 0.2593, 0.5337], ["O", 0.6292, 0.7839, 0.8569], ["O", 0.0847, 0.0107, 0.577], ["O", 0.5918, 0.6633, 0.7719], ["N", 0.0797, 0.2135, 0.8079], ["Si", 0.9538, 0.4872, 0.7623], ["Si", 0.2891, 0.1399, 0.533], ["N", 0.8322, 0.6487, 0.8546], ["O", 0.3119, 0.9956, 0.71], ["N", 0.0774, 0.1852, 0.6364], ["N", 0.645, 0.8814, 0.6236], ["O", 0.7302, 0.7245, 0.7162], ["Si", 0.3863, 0.8775, 0.7001], ["Si", 0.4889, 0.7961, 0.8582], ["N", 0.6007, 0.3652, 0.6685], ["O", 0.4697, 0.128, 0.9033], ["Si", 0.9154, 0.2124, 0.8132], ["O", 0.6413, 0.0044, 0.9506], ["O", 0.2876, 0.3296, 0.625], ["N", 0.6812, 0.4911, 0.7218], ["N", 0.8017, 0.2944, 0.6907], ["N", 0.4771, 0.5845, 0.4648], ["N", 0.4103, 0.3598, 0.4315], ["N", 0.9901, 0.4425, 0.4632], ["O", 0.2194, 0.9169, 0.9057], ["Si", 0.0144, 0.7189, 0.6456], ["N", 0.4378, 0.9854, 0.4583], ["N", 0.5959, 0.2429, 0.7293], ["Si", 0.3337, 0.4788, 0.7609], ["Si", 0.5146, 0.0751, 0.9464], ["O", 0.9032, 0.1225, 0.7328], ["Si", 0.0181, 0.6712, 0.556], ["Si", 0.1463, 0.1859, 0.9294], ["Si", 0.1334, 0.5215, 0.6975], ["N", 0.0489, 0.6762, 0.4437], ["O", 0.7853, 0.7902, 0.9117], ["Si", 0.0327, 0.8507, 0.7243], ["O", 0.4086, 0.2945, 0.8533], ["N", 0.1922, 0.1365, 0.6592], ["O", 0.3046, 0.4338, 0.561], ["N", 0.3914, 0.9882, 0.9588], ["Si", 0.6533, 0.1866, 0.7718], ["O", 0.4194, 0.3815, 0.9958], ["Si", 0.2013, 0.2254, 0.7777], ["Si", 0.7248, 0.7047, 0.88], ["N", 0.1887, 0.2086, 0.5638], ["Si", 0.5755, 0.0442, 0.4741], ["Si", 0.8599, 0.2589, 0.7353], ["O", 0.5003, 0.369, 0.505], ["O", 0.2937, 0.862, 0.5808], ["N", 0.1783, 0.7636, 0.8435], ["Si", 0.9264, 0.3078, 0.4775], ["Si", 0.3504, 0.653, 0.4845], ["O", 0.702, 0.0488, 0.7662], ["Si", 0.6328, 0.961, 0.6636], ["N", 0.9082, 0.2929, 0.8539], ["N", 0.3382, 0.6203, 0.788], ["N", 0.5253, 0.2017, 0.9717], ["Si", 0.932, 0.7242, 0.4759], ["N", 0.028, 0.2626, 0.9437], ["Si", 0.7376, 0.4317, 0.6795], ["O", 0.8945, 0.0683, 0.8073], ["Si", 0.1811, 0.2839, 0.6521], ["O", 0.6484, 0.5999, 0.9004], ["N", 0.9463, 0.6599, 0.603], ["N", 0.9479, 0.7844, 0.6846], ["Si", 0.1699, 0.1288, 0.839], ["Si", 0.3495, 0.8937, 0.9227], ["O", 0.8759, 0.9885, 0.4355], ["Si", 0.9201, 0.818, 0.9234], ["Si", 0.3992, 0.2456, 0.809], ["Si", 0.1888, 0.0661, 0.703], ["O", 0.5043, 0.7411, 0.5781], ["O", 0.1176, 0.8066, 0.6277], ["O", 0.8073, 0.531, 0.6548], ["O", 0.0826, 0.9754, 0.7077], ["Si", 0.9694, 0.4214, 0.8556], ["O", 0.2165, 0.5984, 0.9105], ["O", 0.3565, 0.3162, 0.9264], ["N", 0.2832, 0.5088, 0.4858], ["N", 0.7876, 0.2606, 0.7804], ["N", 0.9211, 0.6382, 0.5167], ["O", 0.7481, 0.9374, 0.6902], ["O", 0.2629, 0.1968, 0.4901], ["O", 0.4613, 0.4555, 0.7408], ["Si", 0.4709, 0.3318, 0.9543], ["O", 0.6354, 0.1071, 0.6605], ["O", 0.4528, 0.897, 0.8899], ["N", 0.0969, 0.543, 0.5421], ["O", 0.0177, 0.5429, 0.725], ["N", 0.3887, 0.769, 0.735], ["O", 0.3477, 0.7627, 0.942], ["N", 0.0951, 0.4953, 0.9668], ["O", 0.119, 0.9998, 0.8445], ["N", 0.2861, 0.7849, 0.4638], ["Si", 0.3679, 0.2227, 0.8908], ["N", 0.1694, 0.1188, 0.9721], ["Si", 0.5815, 0.5418, 0.936], ["Si", 0.8138, 0.9007, 0.4667], ["O", 0.5814, 0.399, 0.9343], ["Si", 0.8234, 0.3153, 0.5613], ["N", 0.9015, 0.3693, 0.5218], ["O", 0.6114, 0.1063, 0.4307], ["Si", 0.5665, 0.3908, 0.7183], ["O", 0.0168, 0.194, 0.4802], ["O", 0.5352, 0.2072, 0.7994], ["Si", 0.1311, 0.8773, 0.8688], ["N", 0.135, 0.7694, 0.7446], ["N", 0.3264, 0.664, 0.5339], ["O", 0.998, 0.8732, 0.8889], ["O", 0.3193, 0.8053, 0.6659], ["N", 0.637, 0.5939, 0.9791], ["N", 0.2909, 0.1407, 0.8091], ["N", 0.0084, 0.7083, 0.9432], ["Si", 0.9765, 0.4062, 0.9446], ["Si", 0.3076, 0.7139, 0.8306], ["N", 0.2177, 0.1785, 0.8868], ["N", 0.4287, 0.8104, 0.8136], ["O", 0.8076, 0.2697, 0.4545], ["N", 0.8957, 0.8889, 0.7478], ["N", 0.8333, 0.5834, 0.7709], ["Si", 0.1747, 0.9123, 0.5585], ["Si", 0.361, 0.736, 0.5749], ["Si", 0.9796, 0.4957, 0.5115], ["Si", 0.6225, 0.761, 0.6023], ["Si", 0.2452, 0.5308, 0.5335], ["Si", 0.8235, 0.5661, 0.6088], ["O", 0.8335, 0.4403, 0.5881], ["O", 0.1416, 0.3859, 0.6818], ["O", 0.9284, 0.8614, 0.4938], ["O", 0.9638, 0.3506, 0.749], ["Si", 0.4617, 0.7239, 0.7753], ["N", 0.6826, 0.2793, 0.5543], ["Si", 0.3018, 0.3022, 0.5788], ["N", 0.4007, 0.6753, 0.8693], ["Si", 0.2552, 0.6935, 0.7452], ["Si", 0.0628, 0.1542, 0.5869], ["O", 0.1567, 0.2466, 0.4268]]}, "structure_after_r2scan": {"lattice_angstrom": [[11.361, 0.0, 0.0], [0.0, 11.361, 0.0], [0.0, 0.0, 34.596]], "sites_fractional": [["Ge", 0.0176, 0.0021, 0.4128], ["Ge", 0.2829, 0.2939, 0.4012], ["Ge", 0.0078, 0.5252, 0.4171], ["Ge", 0.1891, 0.7337, 0.4194], ["Ge", 0.4833, 0.0045, 0.4049], ["Ge", 0.7198, 0.225, 0.4131], ["Ge", 0.5401, 0.585, 0.4142], ["Ge", 0.7194, 0.7091, 0.4048], ["Ge", 0.1362, 0.4124, 0.3686], ["Ge", 0.3616, 0.1284, 0.3641], ["Ge", 0.1093, 0.8625, 0.3691], ["Ge", 0.3651, 0.6384, 0.3738], ["Ge", 0.5516, 0.3685, 0.3958], ["Ge", 0.8872, 0.1375, 0.371], ["Ge", 0.6253, 0.8742, 0.3695], ["Ge", 0.8588, 0.5948, 0.3671], ["Ge", 0.0099, 0.2669, 0.3297], ["Ge", 0.2398, 0.9904, 0.3283], ["Ge", 0.9861, 0.7347, 0.329], ["Ge", 0.2623, 0.5161, 0.3256], ["Ge", 0.5025, 0.2569, 0.3308], ["Ge", 0.7569, 0.0046, 0.33], ["Ge", 0.4951, 0.7545, 0.3285], ["Ge", 0.726, 0.4712, 0.3288], ["Ge", 0.125, 0.125, 0.2873], ["Ge", 0.375, 0.375, 0.2873], ["Ge", 0.125, 0.625, 0.2873], ["Ge", 0.375, 0.875, 0.2873], ["Ge", 0.625, 0.125, 0.2873], ["Ge", 0.875, 0.375, 0.2873], ["Ge", 0.625, 0.625, 0.2873], ["Ge", 0.875, 0.875, 0.2873], ["Ge", 0.0, 0.0, 0.2463], ["Ge", 0.25, 0.25, 0.2463], ["Ge", 0.0, 0.5, 0.2463], ["Ge", 0.25, 0.75, 0.2463], ["Ge", 0.5, 0.0, 0.2463], ["Ge", 0.75, 0.25, 0.2463], ["Ge", 0.5, 0.5, 0.2463], ["Ge", 0.75, 0.75, 0.2463], ["Ge", 0.125, 0.375, 0.2052], ["Ge", 0.375, 0.125, 0.2052], ["Ge", 0.125, 0.875, 0.2052], ["Ge", 0.375, 0.625, 0.2052], ["Ge", 0.625, 0.375, 0.2052], ["Ge", 0.875, 0.125, 0.2052], ["Ge", 0.625, 0.875, 0.2052], ["Ge", 0.875, 0.625, 0.2052], ["Ge", 0.0, 0.25, 0.1642], ["Ge", 0.25, 0.0, 0.1642], ["Ge", 0.0, 0.75, 0.1642], ["Ge", 0.25, 0.5, 0.1642], ["Ge", 0.5, 0.25, 0.1642], ["Ge", 0.75, 0.0, 0.1642], ["Ge", 0.5, 0.75, 0.1642], ["Ge", 0.75, 0.5, 0.1642], ["Ge", 0.125, 0.125, 0.1231], ["Ge", 0.375, 0.375, 0.1231], ["Ge", 0.125, 0.625, 0.1231], ["Ge", 0.375, 0.875, 0.1231], ["Ge", 0.625, 0.125, 0.1231], ["Ge", 0.875, 0.375, 0.1231], ["Ge", 0.625, 0.625, 0.1231], ["Ge", 0.875, 0.875, 0.1231], ["Ge", 0.0031, 0.9942, 0.0772], ["Ge", 0.2495, 0.2461, 0.0857], ["Ge", 0.0006, 0.4971, 0.0808], ["Ge", 0.2497, 0.7502, 0.0792], ["Ge", 0.5088, 0.9877, 0.0823], ["Ge", 0.7617, 0.2406, 0.0812], ["Ge", 0.501, 0.4998, 0.0813], ["Ge", 0.7573, 0.7443, 0.0822], ["Ge", 0.1131, 0.3447, 0.0434], ["Ge", 0.3697, 0.113, 0.0491], ["Ge", 0.1369, 0.8747, 0.0325], ["Ge", 0.3581, 0.6104, 0.0366], ["Ge", 0.6455, 0.3811, 0.0455], ["Ge", 0.8659, 0.1056, 0.0318], ["Ge", 0.6325, 0.8596, 0.0379], ["Ge", 0.8807, 0.6273, 0.0386], ["Ge", 0.0312, 0.2008, 0.9952], ["Ge", 0.2713, 0.0176, 0.9955], ["Ge", 0.9822, 0.7685, 0.9934], ["Ge", 0.2085, 0.4758, 0.0004], ["Ge", 0.4962, 0.2537, 0.0208], ["Ge", 0.7515, 0.9616, 0.986], ["Ge", 0.5339, 0.6914, 0.0062], ["Ge", 0.7614, 0.4974, 0.9984], ["O", 0.7014, 0.6448, 0.5964], ["N", 0.8872, 0.8859, 0.9673], ["Si", 0.0778, 0.5842, 0.9258], ["Si", 0.2828, 0.9358, 0.472], ["N", 0.7979, 0.7518, 0.4487], ["O", 0.6838, 0.9475, 0.4801], ["N", 0.843, 0.4135, 0.9656], ["O", 0.0894, 0.7887, 0.5472], ["N", 0.9841, 0.5023, 0.8118], ["N", 0.2998, 0.3375, 0.7796], ["Si", 0.3404, 0.6444, 0.9123], ["O", 0.2987, 0.6505, 0.6074], ["Si", 0.2232, 0.7181, 0.6406], ["Si", 0.652, 0.2247, 0.6816], ["Si", 0.8172, 0.8281, 0.7056], ["N", 0.2411, 0.5429, 0.726], ["Si", 0.1462, 0.1579, 0.4628], ["Si", 0.4149, 0.4337, 0.4715], ["N", 0.2537, 0.9837, 0.5198], ["O", 0.5559, 0.1299, 0.5059], ["N", 0.1563, 0.0118, 0.4482], ["O", 0.512, 0.9145, 0.686], ["O", 0.9265, 0.2105, 0.5749], ["Si", 0.8703, 0.6011, 0.8142], ["O", 0.1808, 0.1671, 0.7336], ["N", 0.4039, 0.2117, 0.5542], ["N", 0.1231, 0.6213, 0.6608], ["N", 0.999, 0.4769, 0.8992], ["Si", 0.6977, 0.6162, 0.7432], ["O", 0.4271, 0.5584, 0.9366], ["Si", 0.8428, 0.0222, 0.7622], ["Si", 0.5458, 0.2526, 0.5324], ["O", 0.6224, 0.7813, 0.8573], ["O", 0.08, 0.0063, 0.5751], ["O", 0.5857, 0.6599, 0.7704], ["N", 0.0732, 0.2073, 0.8063], ["Si", 0.9476, 0.4864, 0.7606], ["Si", 0.2848, 0.1348, 0.5316], ["N", 0.82, 0.637, 0.8545], ["O", 0.3076, 0.9894, 0.7076], ["N", 0.069, 0.1811, 0.6346], ["N", 0.6384, 0.8804, 0.6204], ["O", 0.7236, 0.7233, 0.7141], ["Si", 0.3821, 0.8712, 0.6978], ["Si", 0.482, 0.7933, 0.857], ["N", 0.5952, 0.3608, 0.6671], ["O", 0.4641, 0.1246, 0.9029], ["Si", 0.9087, 0.209, 0.8113], ["O", 0.6351, 0.0006, 0.951], ["O", 0.2781, 0.3277, 0.6229], ["N", 0.6727, 0.4906, 0.7191], ["N", 0.7954, 0.2913, 0.6895], ["N", 0.4722, 0.5793, 0.4628], ["N", 0.4123, 0.3519, 0.4279], ["N", 0.9839, 0.4381, 0.4608], ["O", 0.2093, 0.9136, 0.9054], ["Si", 0.0097, 0.7155, 0.6437], ["N", 0.4336, 0.9786, 0.4568], ["N", 0.5885, 0.2402, 0.7277], ["Si", 0.3268, 0.4741, 0.7593], ["Si", 0.5079, 0.071, 0.9458], ["O", 0.8993, 0.1206, 0.7319], ["Si", 0.014, 0.6668, 0.554], ["Si", 0.1409, 0.1827, 0.9284], ["Si", 0.1267, 0.5173, 0.6956], ["N", 0.0452, 0.6727, 0.4408], ["O", 0.7791, 0.7816, 0.9118], ["Si", 0.0277, 0.847, 0.7224], ["O", 0.403, 0.2895, 0.8522], ["N", 0.1897, 0.1324, 0.6572], ["O", 0.3018, 0.4275, 0.5585], ["N", 0.3842, 0.9843, 0.9578], ["Si", 0.6465, 0.1832, 0.7698], ["O", 0.4098, 0.3764, 0.995], ["Si", 0.195, 0.2195, 0.7763], ["Si", 0.7156, 0.6985, 0.8799], ["N", 0.1837, 0.2035, 0.5619], ["Si", 0.5705, 0.0364, 0.4733], ["Si", 0.8546, 0.2566, 0.7337], ["O", 0.496, 0.3598, 0.5018], ["O", 0.2894, 0.8563, 0.5785], ["N", 0.1734, 0.7607, 0.8425], ["Si", 0.9224, 0.3036, 0.4761], ["Si", 0.3455, 0.6473, 0.4823], ["O", 0.6958, 0.0459, 0.7638], ["Si", 0.6273, 0.9569, 0.6612], ["N", 0.9031, 0.2908, 0.8521], ["N", 0.3314, 0.6168, 0.7864], ["N", 0.5167, 0.1972, 0.9713], ["Si", 0.93, 0.7205, 0.4735], ["N", 0.0229, 0.2603, 0.9434], ["Si", 0.7314, 0.4284, 0.6776], ["O", 0.8863, 0.0652, 0.8059], ["Si", 0.1733, 0.2789, 0.6503], ["O", 0.6363, 0.5981, 0.9014], ["N", 0.9423, 0.6554, 0.6008], ["N", 0.9425, 0.7807, 0.6826], ["Si", 0.1632, 0.1242, 0.8375], ["Si", 0.3404, 0.8902, 0.9216], ["O", 0.868, 0.986, 0.4333], ["Si", 0.9135, 0.8129, 0.9226], ["Si", 0.3934, 0.2406, 0.8076], ["Si", 0.1849, 0.0609, 0.701], ["O", 0.4979, 0.7342, 0.5767], ["O", 0.1136, 0.8023, 0.6257], ["O", 0.8028, 0.5256, 0.6525], ["O", 0.078, 0.9708, 0.7051], ["Si", 0.9614, 0.4202, 0.8544], ["O", 0.2088, 0.5947, 0.9089], ["O", 0.3491, 0.3108, 0.9254], ["N", 0.2794, 0.501, 0.4832], ["N", 0.7806, 0.2573, 0.7787], ["N", 0.918, 0.6347, 0.5142], ["O", 0.7435, 0.9343, 0.6873], ["O", 0.2615, 0.1918, 0.4883], ["O", 0.4548, 0.4521, 0.7394], ["Si", 0.4622, 0.3262, 0.9536], ["O", 0.6286, 0.1033, 0.6591], ["O", 0.4431, 0.8939, 0.8887], ["N", 0.093, 0.5384, 0.5397], ["O", 0.0104, 0.5398, 0.7229], ["N", 0.3826, 0.7646, 0.7333], ["O", 0.3394, 0.7592, 0.9409], ["N", 0.0898, 0.4925, 0.966], ["O", 0.1101, 0.9968, 0.8442], ["N", 0.2823, 0.7801, 0.4618], ["Si", 0.3613, 0.2176, 0.8895], ["N", 0.1633, 0.1172, 0.9718], ["Si", 0.5696, 0.5385, 0.9365], ["Si", 0.8098, 0.8957, 0.4644], ["O", 0.5726, 0.3961, 0.9349], ["Si", 0.8192, 0.3122, 0.5593], ["N", 0.8977, 0.3661, 0.5199], ["O", 0.6067, 0.0995, 0.43], ["Si", 0.5598, 0.3882, 0.7165], ["O", 0.0142, 0.1908, 0.4785], ["O", 0.5292, 0.2026, 0.7981], ["Si", 0.1236, 0.8731, 0.8676], ["N", 0.1288, 0.7653, 0.7432], ["N", 0.3219, 0.6568, 0.5315], ["O", 0.9896, 0.8654, 0.8874], ["O", 0.3169, 0.7972, 0.6636], ["N", 0.6268, 0.5899, 0.9795], ["N", 0.2848, 0.1359, 0.8081], ["N", 0.0029, 0.7053, 0.943], ["Si", 0.9708, 0.403, 0.9436], ["Si", 0.3021, 0.7107, 0.829], ["N", 0.2119, 0.174, 0.8856], ["N", 0.4233, 0.806, 0.8123], ["O", 0.8022, 0.2594, 0.455], ["N", 0.8902, 0.8864, 0.7456], ["N", 0.8254, 0.5816, 0.7689], ["Si", 0.1699, 0.9077, 0.5568], ["Si", 0.3549, 0.7292, 0.5727], ["Si", 0.9756, 0.4918, 0.5092], ["Si", 0.6165, 0.7576, 0.6005], ["Si", 0.2408, 0.5236, 0.5313], ["Si", 0.8192, 0.5627, 0.6068], ["O", 0.8283, 0.4378, 0.5855], ["O", 0.1334, 0.3813, 0.6799], ["O", 0.9257, 0.8582, 0.4909], ["O", 0.9571, 0.3487, 0.7484], ["Si", 0.455, 0.7199, 0.7736], ["N", 0.678, 0.2762, 0.5521], ["Si", 0.2962, 0.2971, 0.5771], ["N", 0.394, 0.6719, 0.8682], ["Si", 0.2488, 0.6893, 0.7433], ["Si", 0.0572, 0.1499, 0.585], ["O", 0.1554, 0.2434, 0.426]]}, "definitions": "The barrier for holes is the channel's valence edge less the insulator's, and that for electrons is the insulator's conduction edge less the channel's. By our own rule, the glass's valence edge passes over one filled level for every 20 anions, which in oxides usually puts it 0.2 to 0.7 eV under the highest, and with nitrogen can put it further. Its conduction edge passes over up to as many empty levels that are spread over fewer than ten atoms.", "notes_on_the_results": {"why_null": "Most of this design's stacks have no gap, so charge can cross their interfaces and pin the line-up. The mean barriers are left null, as are those of each stack with no gap."}, "run_times": ["r²SCAN and HSE06 on the channel's crystal in our DFT code (8 atoms): 44 s on 16 vCPUs (Intel Xeon).", "melt, quench and vibrations of the glass with PET-MAD, 6 runs (125 atoms): 1,807 to 3,124 s each on 4 vCPUs (AMD EPYC).", "r²SCAN relaxation of the glass in our DFT code, 5 runs (125 atoms): 89 to 434 s each on 16 vCPUs (AMD EPYC).", "levels of the glass in our DFT code, once with HSE06 and twice with dielectric-dependent PBE0, 5 runs (125 atoms): 281 to 481 s each on 16 vCPUs (AMD EPYC, Intel Xeon).", "r²SCAN relaxation of the glass in our DFT code, with no result: 279 s on 16 vCPUs (AMD EPYC).", "melt and quench of the insulator on the channel with PET-MAD, 10 runs (257 atoms): 846 to 3,329 s each on 16 vCPUs (AMD EPYC, Intel Xeon).", "r²SCAN relaxation of the stack in our DFT code, 10 runs (257 atoms): 271 to 1,049 s each on 16 vCPUs (AMD EPYC, Intel Xeon)."]}